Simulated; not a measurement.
{"series": "X–H + H on an anion → bare X + H₂, in a cell of charge +1 (X is the site's own atom), at the dangling bond that H166 leaves in a stack of Si₃N₄ on the polar faces of Al₀.₂₅Ga₀.₇₅N, and in stacks of the same bonding, by the channel's share of Al", "what_changes": "the channel's share of Al", "about": "These values are gathered from the members' own records, and the series may have further members that aren't given here. A pair of members is compared in the methods that have both. The methods disagree on it if two put it in opposite orders, each by more than any stated margin, and it's otherwise too close to tell if one is within that margin. Signs are counted likewise. A percentage is null where the mean size is within the margin. Agreement between methods doesn't show that they're right.", "quantities": [{"quantity": "the barrier from the start, in eV", "methods_and_checks": [{"for": ["0%: a dangling bond on Si, backed by three N, with GaN"], "about": "Plane-wave PAW DFT, with waves that fade out about a cutoff of 510 eV and end at 561, the one k-point (¼, ¼, ¼) and 0.01 eV of Gaussian smearing. A learned potential proposed each route, and r²SCAN and HSE06 each relaxed its ends and its elastic band, unless a member's note says otherwise. The other hybrids are single points on HSE06's path, and the other functionals on r²SCAN's. Each member has its own lowest route, so the partner atoms can differ, as well as what the series changes. A route has a start and an end. Each is this route's own local minimum, with the reactants or the products side by side, and their lowest form can lie well under it. A site alone was relaxed once from the clean stack's structure, with no search for lower forms. Against 10 measured activation energies of H₂'s reaction with dangling bonds and of the H's loss, with zero-point terms, HSE06 was 0.35 eV off on average (16% of their size). That missed our marks, but beat predicting no change between like cases. The others' mean misses were: HISS 0.36 eV (17%), r²SCAN 0.39 eV (18%). At the Si and Ge of a channel, its barriers counted from H₂ in the gas were on average 0.33 eV too low (21%), and its energies to free an H atom 0.48 eV too high (18%). Some of the measured barriers count from H₂ dissolved in the oxide, which could move that first error by 0.1 eV (6%) either way. Those are all in Si, SiGe, SiC or SiO₂, and no other material's, passivant's or step's energy was checked. For Si₃N₄ on the polar faces of GaN, the HSE06 barrier for holes from amorphous Si₃N₄ into GaN, at its (0001) face, is 0.10 eV (23%) over the median of 4 laboratories' measurements, which span 1.6 eV. For Si₃N₄ on the polar faces of GaN, the HSE06 barrier for holes from GaN into amorphous Si₃N₄, at its (000-1) face, is 0.51 eV (11% of the latter layer's calculated gap) under the median of 2 laboratories' measurements. At the nitride's K centre (a dangling bond on Si with three N behind it), HSE06 had the neutral's spin on that Si, as measured, at 6 of 6 sites, and the measured negative U at 2 of 6 sites (with no value at 1). The mean of its two levels was 1.22 eV too low (27% of the gap). This is no independent check. "}, {"for": ["25%: a dangling bond on Si, backed by three N, with Al₀.₂₅Ga₀.₇₅N"], "about": "Plane-wave PAW DFT, with waves that fade out about a cutoff of 510 eV and end at 561, the one k-point (¼, ¼, ¼) and 0.01 eV of Gaussian smearing. A learned potential proposed each route, and r²SCAN and HSE06 each relaxed its ends and its elastic band, unless a member's note says otherwise. The other hybrids are single points on HSE06's path, and the other functionals on r²SCAN's. Each member has its own lowest route, so the partner atoms can differ, as well as what the series changes. A route has a start and an end. Each is this route's own local minimum, with the reactants or the products side by side, and their lowest form can lie well under it. A site alone was relaxed once from the clean stack's structure, with no search for lower forms. Against 10 measured activation energies of H₂'s reaction with dangling bonds and of the H's loss, with zero-point terms, HSE06 was 0.35 eV off on average (16% of their size). That missed our marks, but beat predicting no change between like cases. The others' mean misses were: HISS 0.36 eV (17%), r²SCAN 0.39 eV (18%). At the Si and Ge of a channel, its barriers counted from H₂ in the gas were on average 0.33 eV too low (21%), and its energies to free an H atom 0.48 eV too high (18%). Some of the measured barriers count from H₂ dissolved in the oxide, which could move that first error by 0.1 eV (6%) either way. Those are all in Si, SiGe, SiC or SiO₂, and no other material's, passivant's or step's energy was checked. For Si₃N₄ on the polar faces of Al₀.₂₅Ga₀.₇₅N, the HSE06 barrier for holes from Al₀.₂₅Ga₀.₇₅N into amorphous Si₃N₄, at its (0001) face, is 0.83 eV (19% of the latter layer's calculated gap) under one laboratory's measurement. For Si₃N₄ on the polar faces of Al₀.₂₅Ga₀.₇₅N, the HSE06 barrier for electrons from Al₀.₂₅Ga₀.₇₅N into amorphous Si₃N₄, at its (0001) face, is 0.70 eV (94%) over one laboratory's measurement. At the nitride's K centre (a dangling bond on Si with three N behind it), HSE06 had the neutral's spin on that Si, as measured, at 6 of 6 sites, and the measured negative U at 2 of 6 sites (with no value at 1). The mean of its two levels was 1.22 eV too low (27% of the gap). This is no independent check. "}], "members": [{"member": "0%: a dangling bond on Si, backed by three N, with GaN", "note": "In HSE06 and r²SCAN the end's H₂ is stretched, so it is bound to the site and not free.", "HSE06": 2.1, "HISS": 2.26, "r²SCAN": 1.98}, {"member": "25%: a dangling bond on Si, backed by three N, with Al₀.₂₅Ga₀.₇₅N", "note": "In HSE06 and r²SCAN the end's H₂ is stretched, so it is bound to the site and not free. In r²SCAN another route's start, with the reactants placed otherwise, lies 0.22 eV under this one's, so the barrier from there is that much higher.", "HSE06": 1.88, "HISS": 2.04, "r²SCAN": 1.81}], "agreement": {"margin": 0.05, "all methods": {"on_each_member's_sign": {"agree": 2, "disagree": 0}, "on_each_pair's_order": {"agree": 1, "disagree": 0}}, "HISS against HSE06": {"on_each_member's_sign": {"agree": 2, "disagree": 0}, "on_each_pair's_order": {"agree": 1, "disagree": 0}, "mean_difference": 0.16, "mean_absolute_difference_as_percent_of_the_mean_size": 8.0, "mean_absolute_difference_in_changes_between_members_as_percent_of_their_mean_size": 0.0}, "r²SCAN against HSE06": {"on_each_member's_sign": {"agree": 2, "disagree": 0}, "on_each_pair's_order": {"agree": 1, "disagree": 0}, "mean_difference": -0.095, "mean_absolute_difference_as_percent_of_the_mean_size": 4.8, "mean_absolute_difference_in_changes_between_members_as_percent_of_their_mean_size": 22.7}}}, {"quantity": "the reverse barrier, in eV", "methods_and_checks": [{"for": ["0%: a dangling bond on Si, backed by three N, with GaN"], "about": "Plane-wave PAW DFT, with waves that fade out about a cutoff of 510 eV and end at 561, the one k-point (¼, ¼, ¼) and 0.01 eV of Gaussian smearing. A learned potential proposed each route, and r²SCAN and HSE06 each relaxed its ends and its elastic band, unless a member's note says otherwise. The other hybrids are single points on HSE06's path, and the other functionals on r²SCAN's. Each member has its own lowest route, so the partner atoms can differ, as well as what the series changes. A route has a start and an end. Each is this route's own local minimum, with the reactants or the products side by side, and their lowest form can lie well under it. A site alone was relaxed once from the clean stack's structure, with no search for lower forms. Against 10 measured activation energies of H₂'s reaction with dangling bonds and of the H's loss, with zero-point terms, HSE06 was 0.35 eV off on average (16% of their size). That missed our marks, but beat predicting no change between like cases. The others' mean misses were: HISS 0.36 eV (17%), r²SCAN 0.39 eV (18%). At the Si and Ge of a channel, its barriers counted from H₂ in the gas were on average 0.33 eV too low (21%), and its energies to free an H atom 0.48 eV too high (18%). Some of the measured barriers count from H₂ dissolved in the oxide, which could move that first error by 0.1 eV (6%) either way. Those are all in Si, SiGe, SiC or SiO₂, and no other material's, passivant's or step's energy was checked. For Si₃N₄ on the polar faces of GaN, the HSE06 barrier for holes from amorphous Si₃N₄ into GaN, at its (0001) face, is 0.10 eV (23%) over the median of 4 laboratories' measurements, which span 1.6 eV. For Si₃N₄ on the polar faces of GaN, the HSE06 barrier for holes from GaN into amorphous Si₃N₄, at its (000-1) face, is 0.51 eV (11% of the latter layer's calculated gap) under the median of 2 laboratories' measurements. At the nitride's K centre (a dangling bond on Si with three N behind it), HSE06 had the neutral's spin on that Si, as measured, at 6 of 6 sites, and the measured negative U at 2 of 6 sites (with no value at 1). The mean of its two levels was 1.22 eV too low (27% of the gap). This is no independent check. "}, {"for": ["25%: a dangling bond on Si, backed by three N, with Al₀.₂₅Ga₀.₇₅N"], "about": "Plane-wave PAW DFT, with waves that fade out about a cutoff of 510 eV and end at 561, the one k-point (¼, ¼, ¼) and 0.01 eV of Gaussian smearing. A learned potential proposed each route, and r²SCAN and HSE06 each relaxed its ends and its elastic band, unless a member's note says otherwise. The other hybrids are single points on HSE06's path, and the other functionals on r²SCAN's. Each member has its own lowest route, so the partner atoms can differ, as well as what the series changes. A route has a start and an end. Each is this route's own local minimum, with the reactants or the products side by side, and their lowest form can lie well under it. A site alone was relaxed once from the clean stack's structure, with no search for lower forms. Against 10 measured activation energies of H₂'s reaction with dangling bonds and of the H's loss, with zero-point terms, HSE06 was 0.35 eV off on average (16% of their size). That missed our marks, but beat predicting no change between like cases. The others' mean misses were: HISS 0.36 eV (17%), r²SCAN 0.39 eV (18%). At the Si and Ge of a channel, its barriers counted from H₂ in the gas were on average 0.33 eV too low (21%), and its energies to free an H atom 0.48 eV too high (18%). Some of the measured barriers count from H₂ dissolved in the oxide, which could move that first error by 0.1 eV (6%) either way. Those are all in Si, SiGe, SiC or SiO₂, and no other material's, passivant's or step's energy was checked. For Si₃N₄ on the polar faces of Al₀.₂₅Ga₀.₇₅N, the HSE06 barrier for holes from Al₀.₂₅Ga₀.₇₅N into amorphous Si₃N₄, at its (0001) face, is 0.83 eV (19% of the latter layer's calculated gap) under one laboratory's measurement. For Si₃N₄ on the polar faces of Al₀.₂₅Ga₀.₇₅N, the HSE06 barrier for electrons from Al₀.₂₅Ga₀.₇₅N into amorphous Si₃N₄, at its (0001) face, is 0.70 eV (94%) over one laboratory's measurement. At the nitride's K centre (a dangling bond on Si with three N behind it), HSE06 had the neutral's spin on that Si, as measured, at 6 of 6 sites, and the measured negative U at 2 of 6 sites (with no value at 1). The mean of its two levels was 1.22 eV too low (27% of the gap). This is no independent check. "}], "members": [{"member": "0%: a dangling bond on Si, backed by three N, with GaN", "note": "In HSE06 and r²SCAN the end's H₂ is stretched, so it is bound to the site and not free.", "HSE06": 0.08, "HISS": 0.15, "r²SCAN": 0.03}, {"member": "25%: a dangling bond on Si, backed by three N, with Al₀.₂₅Ga₀.₇₅N", "note": "In HSE06 and r²SCAN the end's H₂ is stretched, so it is bound to the site and not free. In r²SCAN another route's start, with the reactants placed otherwise, lies 0.22 eV under this one's, so the barrier from there is that much higher.", "HSE06": 0.58, "HISS": 0.66, "r²SCAN": 0.59}], "agreement": {"margin": 0.05, "all methods": {"on_each_member's_sign": {"agree": 1, "disagree": 0, "too_close_to_tell": 1}, "on_each_pair's_order": {"agree": 1, "disagree": 0}}, "HISS against HSE06": {"on_each_member's_sign": {"agree": 2, "disagree": 0}, "on_each_pair's_order": {"agree": 1, "disagree": 0}, "mean_difference": 0.075, "mean_absolute_difference_as_percent_of_the_mean_size": 22.7, "mean_absolute_difference_in_changes_between_members_as_percent_of_their_mean_size": 2.0}, "r²SCAN against HSE06": {"on_each_member's_sign": {"agree": 1, "disagree": 0, "too_close_to_tell": 1}, "on_each_pair's_order": {"agree": 1, "disagree": 0}, "mean_difference": -0.02, "mean_absolute_difference_as_percent_of_the_mean_size": 9.1, "mean_absolute_difference_in_changes_between_members_as_percent_of_their_mean_size": 12.0}}}, {"quantity": "the reaction energy, in eV", "methods_and_checks": [{"for": ["0%: a dangling bond on Si, backed by three N, with GaN"], "about": "Plane-wave PAW DFT, with waves that fade out about a cutoff of 510 eV and end at 561, the one k-point (¼, ¼, ¼) and 0.01 eV of Gaussian smearing. A learned potential proposed each route, and r²SCAN and HSE06 each relaxed its ends and its elastic band, unless a member's note says otherwise. The other hybrids are single points on HSE06's path, and the other functionals on r²SCAN's. Each member has its own lowest route, so the partner atoms can differ, as well as what the series changes. A route has a start and an end. Each is this route's own local minimum, with the reactants or the products side by side, and their lowest form can lie well under it. A site alone was relaxed once from the clean stack's structure, with no search for lower forms. Against 10 measured activation energies of H₂'s reaction with dangling bonds and of the H's loss, with zero-point terms, HSE06 was 0.35 eV off on average (16% of their size). That missed our marks, but beat predicting no change between like cases. The others' mean misses were: HISS 0.36 eV (17%), r²SCAN 0.39 eV (18%). At the Si and Ge of a channel, its barriers counted from H₂ in the gas were on average 0.33 eV too low (21%), and its energies to free an H atom 0.48 eV too high (18%). Some of the measured barriers count from H₂ dissolved in the oxide, which could move that first error by 0.1 eV (6%) either way. Those are all in Si, SiGe, SiC or SiO₂, and no other material's, passivant's or step's energy was checked. For Si₃N₄ on the polar faces of GaN, the HSE06 barrier for holes from amorphous Si₃N₄ into GaN, at its (0001) face, is 0.10 eV (23%) over the median of 4 laboratories' measurements, which span 1.6 eV. For Si₃N₄ on the polar faces of GaN, the HSE06 barrier for holes from GaN into amorphous Si₃N₄, at its (000-1) face, is 0.51 eV (11% of the latter layer's calculated gap) under the median of 2 laboratories' measurements. At the nitride's K centre (a dangling bond on Si with three N behind it), HSE06 had the neutral's spin on that Si, as measured, at 6 of 6 sites, and the measured negative U at 2 of 6 sites (with no value at 1). The mean of its two levels was 1.22 eV too low (27% of the gap). This is no independent check. "}, {"for": ["25%: a dangling bond on Si, backed by three N, with Al₀.₂₅Ga₀.₇₅N"], "about": "Plane-wave PAW DFT, with waves that fade out about a cutoff of 510 eV and end at 561, the one k-point (¼, ¼, ¼) and 0.01 eV of Gaussian smearing. A learned potential proposed each route, and r²SCAN and HSE06 each relaxed its ends and its elastic band, unless a member's note says otherwise. The other hybrids are single points on HSE06's path, and the other functionals on r²SCAN's. Each member has its own lowest route, so the partner atoms can differ, as well as what the series changes. A route has a start and an end. Each is this route's own local minimum, with the reactants or the products side by side, and their lowest form can lie well under it. A site alone was relaxed once from the clean stack's structure, with no search for lower forms. Against 10 measured activation energies of H₂'s reaction with dangling bonds and of the H's loss, with zero-point terms, HSE06 was 0.35 eV off on average (16% of their size). That missed our marks, but beat predicting no change between like cases. The others' mean misses were: HISS 0.36 eV (17%), r²SCAN 0.39 eV (18%). At the Si and Ge of a channel, its barriers counted from H₂ in the gas were on average 0.33 eV too low (21%), and its energies to free an H atom 0.48 eV too high (18%). Some of the measured barriers count from H₂ dissolved in the oxide, which could move that first error by 0.1 eV (6%) either way. Those are all in Si, SiGe, SiC or SiO₂, and no other material's, passivant's or step's energy was checked. For Si₃N₄ on the polar faces of Al₀.₂₅Ga₀.₇₅N, the HSE06 barrier for holes from Al₀.₂₅Ga₀.₇₅N into amorphous Si₃N₄, at its (0001) face, is 0.83 eV (19% of the latter layer's calculated gap) under one laboratory's measurement. For Si₃N₄ on the polar faces of Al₀.₂₅Ga₀.₇₅N, the HSE06 barrier for electrons from Al₀.₂₅Ga₀.₇₅N into amorphous Si₃N₄, at its (0001) face, is 0.70 eV (94%) over one laboratory's measurement. At the nitride's K centre (a dangling bond on Si with three N behind it), HSE06 had the neutral's spin on that Si, as measured, at 6 of 6 sites, and the measured negative U at 2 of 6 sites (with no value at 1). The mean of its two levels was 1.22 eV too low (27% of the gap). This is no independent check. "}], "members": [{"member": "0%: a dangling bond on Si, backed by three N, with GaN", "note": "In HSE06 and r²SCAN the end's H₂ is stretched, so it is bound to the site and not free.", "HSE06": 2.02, "HISS": 2.11, "r²SCAN": 1.95}, {"member": "25%: a dangling bond on Si, backed by three N, with Al₀.₂₅Ga₀.₇₅N", "note": "In HSE06 and r²SCAN the end's H₂ is stretched, so it is bound to the site and not free. In r²SCAN another route's start, with the reactants placed otherwise, lies 0.22 eV under this one's, so the barrier from there is that much higher.", "HSE06": 1.3, "HISS": 1.37, "r²SCAN": 1.22}], "agreement": {"margin": 0.05, "all methods": {"on_each_member's_sign": {"agree": 2, "disagree": 0}, "on_each_pair's_order": {"agree": 1, "disagree": 0}}, "HISS against HSE06": {"on_each_member's_sign": {"agree": 2, "disagree": 0}, "on_each_pair's_order": {"agree": 1, "disagree": 0}, "mean_difference": 0.08, "mean_absolute_difference_as_percent_of_the_mean_size": 4.8, "mean_absolute_difference_in_changes_between_members_as_percent_of_their_mean_size": 2.8}, "r²SCAN against HSE06": {"on_each_member's_sign": {"agree": 2, "disagree": 0}, "on_each_pair's_order": {"agree": 1, "disagree": 0}, "mean_difference": -0.075, "mean_absolute_difference_as_percent_of_the_mean_size": 4.5, "mean_absolute_difference_in_changes_between_members_as_percent_of_their_mean_size": 1.4}}}]}